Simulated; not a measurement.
{"formula": "AgRh5S8", "space_group": "F-43m", "property": "relaxed structure and formation energy", "method": {"name": "r²SCAN", "program": "dft", "known_error": "On compounds other than oxides and halides in our tests, it missed measured formation enthalpies by 0.06 eV per atom and volumes by 1.6% on average. Its competing phases and elements may have used any of our builds. Put on one zero, their energies agreed within 0.13 meV per atom in nine of ten, but about one magnetic run in fifty ended in another state."}, "notes": ["A learned potential took the relaxation's first steps, and DFT finished it. No distortion of lower symmetry was looked for, except any that an order of spins or orbitals brings, so the crystal may be unstable against one.", "The hull is built from a list of measured and predicted phases of these elements, in the same method. Most of those were relaxed by a learned potential and then loosely by DFT, which in a few left the potential's cell as it was.", "In our tests the cohesive energies of 22 transition metals missed by 0.4 eV per atom on average, and a compound carries its elements' errors in proportion.", "The states at the Fermi level are averaged over about 0.1 eV.", "A label such as Rh1 counts that element's sites, in the structure's order.", "The formation energy is relative to fcc Ag, fcc Rh and orthorhombic S₈.", "Our list of phases has no other structure of this formula, so none was compared.", "The calculation leaves out spin–orbit coupling, which is strong on Rh, and can change or remove the moments, and with them the order and any gap.", "r²SCAN can give a metal moments that are too large, or that the real one lacks, and can choose the wrong order."], "caution": "Some of these results are doubtful; see the notes after them.", "structure": {"cell": {"a": 9.978}, "sites": [["Ag", "4a", 0, 0, 0], ["Rh", "4c", 0.25, 0.25, 0.25], ["Rh", "16e", 0.626, 0.626, 0.626], ["S", "16e", 0.385, 0.385, 0.385], ["S", "16e", 0.8595, 0.8595, 0.8595]], "relaxed_in": "r²SCAN", "before_relaxation": {"source": "a calculated one from the Alexandria database", "space_group": "F-43m", "cell": {"a": 10.016}, "sites": [["Ag", "4a", 0, 0, 0], ["Rh", "4c", 0.25, 0.25, 0.25], ["Rh", "16e", 0.6257, 0.6257, 0.6257], ["S", "16e", 0.384, 0.384, 0.384], ["S", "16e", 0.8595, 0.8595, 0.8595]]}}, "values": {"formation_energy_eV_per_atom": -0.513, "energy_above_hull_meV_per_atom": 67, "cohesive_energy_eV_per_atom": 4.35, "band_gap_eV": 0.0, "states_at_fermi_level_per_eV_per_atom": 0.4, "unenhanced_sommerfeld_coefficient_mJ_per_K2_per_mol_of_atoms": 0.94, "density_g_per_cm3": 5.88, "volume_Å3_per_atom": 17.74, "magnetic_order": "ferromagnetic", "kind_of_order_is_decided_in_this_method": true, "net_moment_μB_per_formula_unit": 2.0, "dimensions_of_bonding": 3, "is_polar": false, "nearest_neighbours_Å": {"Rh–S": 2.33, "Ag–S": 2.43}, "neighbours": {"Ag": "4 S at 2.43 Å [AgS₄ tetrahedron]", "Rh1": "4 S at 2.33 Å [RhS₄ tetrahedron]", "Rh2": "6 S (3 at 2.34 and 3 at 2.41 Å) [RhS₆ octahedron, angles 83 to 96°]", "S1": "4 Rh (1 at 2.33 and 3 at 2.41 Å)", "S2": "3 Rh at 2.34 Å and 1 Ag at 2.43 Å"}, "shortest_distances_of_other_pairs_Å": {"Rh–Rh": 3.5}, "lowest_mixture_of_other_formulas": [{"formula": "Rh2S3", "space_group": "Pbcn", "share_of_atoms": 0.714, "formation_energy_eV_per_atom": -0.626, "structure_is_from": "the Materials Project"}, {"formula": "AgRhS2", "space_group": "P2_1/m", "share_of_atoms": 0.286, "formation_energy_eV_per_atom": -0.466, "structure_is_from": "OQMD"}], "energy_above_that_mixture_meV_per_atom": 67}, "notes_on_the_results": {"notes": ["Through its 4 S, Ag shares corners with 12 Rh. Through its 4 S, Rh1 shares corners with 12 Rh (Rh–S–Rh 122°). Through its 6 S, Rh2 shares edges with 6 Rh, and corners with 3 Ag and 3 Rh (Rh–S–Rh 122°).", "The Rh ions lie on a symmetry axis and, by a rough count from the net moment, may have their d level partly filled. Uniform strains that split it led to no clearly lower state, but no run started from a Jahn–Teller distortion that alternates from ion to ion. So r²SCAN could have missed a gap that needs such a distortion, or an order of the orbitals or charges."]}, "run_times": {"relaxation_and_ground_state": ["The learned potential PET-MAD, first guess at the structure, which DFT may not use (14 atoms): 12 s on 4 vCPUs (AMD EPYC).", "r²SCAN single point, 11 runs (14 atoms): from 8 s (5×5×5 k-mesh, light settings) to 28 s (7×7×7 k-mesh, spin-polarised) on 4 vCPUs, summing to 2.7 min.", "r²SCAN single point, 5 runs (spin-polarised): from 8 s (28 atoms, 64 k-points, light settings) to 37 s (28 atoms, 216 k-points) on 16 vCPUs (AMD EPYC), summing to 1.7 min.", "r²SCAN relaxation, 4 runs (14 atoms, spin-polarised): from 8 s (6×6×6 k-mesh, 5 steps) to 30 s (192 k-points, 5 steps) on 16 vCPUs, summing to 74 s.", "r²SCAN single point with band energies, 2 runs (14 atoms, 432 k-points, spin-polarised): 17 s (bands at 45 k-points) and 18 s (bands at 9 k-points) on 16 vCPUs (AMD EPYC).", "Together these used 68 vCPU-minutes."]}}